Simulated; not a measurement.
{"formula": "Bi2O2(SO4)", "space_group": "C2/c", "property": "point defect", "of": {"defect": "Zr on Bi's site"}, "method": {"name": "HSE06 supercell at one k-point, with the atoms held where r²SCAN left them after a search in PBEsol, and corrected for its size", "program": "VASP 6.6.1, with our DFT code for the band gap and the permittivities, and pydefect 0.10.1 for the correction", "known_error": "Twenty donors' levels were 0.13 eV from measured ones on average, but the eight deeper than 0.1 eV were 0.3 off and the worst 1.2."}, "notes": ["Charges from +1 to −1 were calculated, in a supercell of 90 atoms whose images lie 9.5 Å apart. There, at one mean-value k-point, away from Γ, VASP relaxed nine defect structures with PBEsol, and then, with r²SCAN, the best at each charge that the defect held. A relaxation stops, often at its first step in the second functional, once it is predicted to gain under 4 meV more in the first or 8 meV in the second, and that gain is counted. One that runs out of steps may have up to 50 meV left. The size correction (after Kumagai and Oba) uses a static permittivity of 23 to 59 by axis.", "In such a compound of Bi, HSE06's gap may be too wide as well as too narrow, and the levels' depths err with it.", "The remaining notes are on the crystal's structure and ground state.", "With spin–orbit coupling a gap in r²SCAN is usually too narrow, so it needn't be nearer the real one than the gap without."], "caution": "Some of these results are doubtful; see the notes after them.", "structure": {"cell": {"a": 14.227, "b": 4.229, "c": 8.191, "beta": 106.66}, "sites": [["Bi", "8f", 0.1678, -0.0115, 0.0833], ["S", "4e", 0, 0.4499, 0.25], ["O", "8f", 0.0084, 0.246, 0.4006], ["O", "8f", 0.09, 0.3561, 0.7826], ["O", "8f", 0.248, 0.4735, 0.622]], "relaxed_in": "r²SCAN", "starting_structure": "a calculated one from the Open Quantum Materials Database"}, "values": {"host_band_gap_eV": 4.04, "stable_charges": [1, -1], "transition_levels": [{"charges": "+1/-1", "above_valence_band_eV": 3.38, "below_conduction_band_eV": 0.66}]}, "ground_state": {"method": "r²SCAN", "program": "our DFT code", "energy_above_hull_meV_per_atom": 0, "magnetic_order": "none"}, "notes_on_the_results": {"notes": ["VASP then ran HSE06 on four of the defect's structures and on the perfect cell, with the atoms held. Those are the states that were stable in r²SCAN or might become so, and the hybrid hasn't tested any other charge. The valence-band top is the perfect cell's highest level, moved by r²SCAN's step from its k-point to the true top, and the gap of 4.0 eV is HSE06's by our DFT code. These values leave out spin–orbit coupling, which narrows the ground state's gap by 0.65 eV.", "As the Fermi level rises through the gap, the defect's charge goes from +1 to −1. (+1/−1) lies 3.38 eV above the valence-band top and 0.66 eV below the conduction-band bottom. It takes more than one electron at once (negative U), and there the charge 0 lies 0.38 eV higher.", "Counting from the valence-band top, the study from r²SCAN's energies, in the same gap, has (+1/−1) at 3.47 eV.", "At a charge of +1, it has 7 O at 2.12 to 2.65 Å, where Bi had 6 O at 2.24 to 2.65 Å, and 2 O atoms have moved 0.6 to 0.7 Å towards the defect's site. At a charge of −1, it has 7 O at 2.04 to 2.44 Å, where Bi had 6 O at 2.24 to 2.65 Å, and lies 0.3 Å off the site, and 2 O atoms have moved 0.6 to 0.7 Å towards the defect's site.", "Where Zr has a partly filled d or f shell, its levels are less sure, since its structures and spins are r²SCAN's, and a hybrid too can misplace such a shell. At a charge of −1 the extra electrons spread widely from each of the search's usual starting structures that settled in PBEsol, whose conduction band lies too low. So four distorted starting structures were relaxed again at a k-point where that band lies 0.32 eV higher. The lowest structure that kept those electrons localised was relaxed in r²SCAN at the usual k-point, and kept them there too.", "Places off the site weren't searched at a charge of +1, and so small an ion may lie lower at one. Only the nearest neighbours are listed, so longer bonds may be left out.", "The remaining notes are on the crystal's structure and ground state.", "Without spin–orbit coupling, a wide gap in r²SCAN of an oxide of Bi is typically within about 10% of the measured edge of absorption."]}, "run_times": {"this_property": ["Our DFT code, r²SCAN single point (18 atoms, 36 k-points): 14 s on 4 vCPUs (Intel Xeon Platinum 8259CL).", "Our DFT code, HSE06 single point with band energies (18 atoms, 25 k-points, bands at 5 k-points): 57 s on 16 vCPUs (AMD EPYC).", "Our DFT code, r²SCAN single point with band energies (18 atoms, 80 k-points, bands at 4 k-points): 14 s on 4 vCPUs (AMD EPYC).", "Our DFT code, r²SCAN DFPT Γ-point phonons, permittivity and Born charges with their ground state (18 atoms, 36 k-points, further k-points of its own for the field's response): 30 s on 16 vCPUs (AMD EPYC).", "Our DFT code, r²SCAN DFPT Γ-point phonons with their ground state (18 atoms, 144 k-points): 60 s on 16 vCPUs (AMD EPYC).", "pydefect, finite-size charge corrections, 19 runs: 2 to 4 s each on 4 vCPUs, summing to 56 s.", "Its runs, timed or not, include those on the perfect crystal, and the semilocal search for the defect's structures."]}}